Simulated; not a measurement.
{"formula": "BaAu4In2Al", "space_group": "R-3m", "property": "Mössbauer parameters", "of": {"nucleus": "197Au"}, "method": {"name": "r²SCAN", "program": "dft", "known_error": "Those of linear gold(I) were 11 to 38% too small, and those of square-planar gold(III) up to 1.9 mm/s off, most of all where the measured one is near zero."}, "notes": ["Spin–orbit coupling is left out, which can move the gradients at and beside Au and In. In our tests it moved some heavy elements' by next to nothing, and Bi's in Bi₂Se₃ by over half.", "The line was fitted to shifts from −1.47 to +2.45 mm/s, so one outside that range may be further off."], "values": {"sites": {"Au1": {"isomer_shift_mm_per_s": null, "quadrupole_splitting_mm_per_s": 0.63, "Vzz_1e21_V_per_m2": 5.91, "asymmetry": 0, "Vzz_axis": "along c (towards a neighbouring In)"}, "Au2": {"isomer_shift_mm_per_s": null, "quadrupole_splitting_mm_per_s": 1.06, "Vzz_1e21_V_per_m2": 9.97, "asymmetry": 0, "Vzz_axis": "along c (towards a neighbouring Al)"}}}, "structure": {"cell": {"a": 4.65, "c": 29.615}, "sites": [["Ba", "3a", 0, 0, 0], ["Au", "6c", 0, 0, 0.146], ["Au", "6c", 0, 0, 0.4089], ["In", "6c", 0, 0, 0.2441], ["Al", "3b", 0, 0, 0.5]], "relaxed_in": "r²SCAN", "starting_structure": "a calculated one from the Alexandria database"}, "ground_state": {"method": "r²SCAN", "program": "dft", "energy_above_hull_meV_per_atom": 115, "magnetic_order": "none"}, "notes_on_the_results": {"notes": ["The parameters are for atoms at rest. Velocities are for the γ ray of 77.3 keV. The splitting has the sign of eQVzz, for the ground level's tabulated quadrupole moment Q of +547 mb (Stone, IAEA, INDC(NDS)-0833, 2021). A site's number counts its element's sites in the structure's order.", "At Au1 the isomer shift comes out as +2.07 mm/s.", "At Au2 the isomer shift comes out as +5.56 mm/s.", "By Löwdin's projections in the DFT code, Au1's d orbitals hold 9.65 electrons, and dxy + dx²−y² − (dxz + dyz)/2 − dz² is −0.04, with z along the axis of Vzz; Au2's d orbitals hold 9.66 electrons, and dxy + dx²−y² − (dxz + dyz)/2 − dz² is 0.00, with z along the axis of Vzz. These counts move charge from anions to cations, so they compare only between sites with like neighbours, and to about 0.03 electron. A positive imbalance makes Vzz more positive, but uneven p orbitals, which aren't counted, often outweigh it.", "The isomer shift is against a source in Pt, from the density at the nucleus by a straight line that is fitted to the measured shifts of 12 sites. It misses those by nearly a fifth of their range, so the shift isn't given as a value."]}, "run_times": {"this_property": ["r²SCAN single point with electric field gradients (8 atoms, 2,700 k-points): 2.0 min on 4 vCPUs (Intel Xeon).", "r²SCAN single point with electric field gradients on a coarser k-mesh as a check (8 atoms, 1,323 k-points): 33 s on 4 vCPUs (Intel Xeon).", "r²SCAN single point (8 atoms, 578 k-points): 54 s on 4 vCPUs (Intel Xeon).", "Together these used 14 vCPU-minutes."]}}